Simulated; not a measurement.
{"series": "Mo((CH3)3CN)* → Mo(CH3C(CH2)(CH3)N)* + H*, on the clean faces of conductors", "what_changes": "the face", "about": "These values are gathered from the members' own records, and the series may have further members that aren't given here. A pair of members is compared in the methods that have both. The methods disagree on it if two put it in opposite orders, each by more than any stated margin, and it's otherwise too close to tell if one is within that margin. Signs are counted likewise. A percentage is null where the mean size is within the margin. Agreement between methods doesn't show that they're right.", "quantities": [{"quantity": "the reaction's energy, in eV", "methods_and_checks": ["Plane-wave PAW DFT. rev-vdW-DF2 made the structures and vibrations, from starts that learned potentials proposed, and r²SCAN+rVV10, optB88-vdW and RPBE are single points on those structures. optB88-vdW is close kin to rev-vdW-DF2, so their agreement shows little, and RPBE has no dispersion, so it binds large fragments too weakly. A star marks what is adsorbed. Each fragment is alone in its cell on a clean face, where a film that grows is crowded and rough. Energies are electronic, with no zero-point energy unless they say so. Against 9 binding energies of H, O and small molecules on Ru, Rh and Ir, derived from measurements, the mean absolute error was 0.33 eV (29% of the mean size) in rev-vdW-DF2, 0.49 (43%) in r²SCAN+rVV10, 0.33 (29%) in optB88-vdW and 0.29 (25%) in RPBE. In rev-vdW-DF2, all of them were too strong. RPBE's error is mostly that of NH₃ and two alkanes, which it binds too weakly or not at all. In rev-vdW-DF2, 7 differences between them of over 0.2 eV (0.61 on average) were 25% off, and 100% had the right sign. So rev-vdW-DF2 missed our pass mark (0.2 eV and 25%, with differences under 50% off and 85% right in sign). Trends between faces are barely tested. No measured case had a halogen, a precursor or a large ligand, or was on Mo or a compound. In all 26 whole reactions that were checked against tabulated enthalpies (of metal halides, carbonyls and RuO₄), all four methods put the way from the gaseous precursor to the film too far uphill, by a mean 1.6 to 1.9 eV a molecule (47% to 57% of the mean size). Their spread doesn't show this error, and how it's shared among the steps is unknown."], "members": [{"member": "Mo(110)", "note": "Mo((CH3)3CN)* has a ligand that touches its Mo only by another atom than the usual N, which is 3.47 Å away. Mo((CH3)3CN)* is 0.47 eV higher in rev-vdW-DF2 in the lowest pose found with no bond past the usual limit.", "rev-vdW-DF2": -0.19, "r²SCAN+rVV10": -0.27, "optB88-vdW": -0.08, "RPBE": 0.05}, {"member": "Mo(111)", "rev-vdW-DF2": -0.09, "r²SCAN+rVV10": -0.18, "optB88-vdW": -0.02, "RPBE": 0.05}, {"member": "Mo(321)", "rev-vdW-DF2": -0.47, "r²SCAN+rVV10": -0.53, "optB88-vdW": -0.35, "RPBE": 0.14}, {"member": "Mo₃Si(110)", "rev-vdW-DF2": 0.54, "r²SCAN+rVV10": 0.55, "optB88-vdW": 0.66, "RPBE": 0.84}, {"member": "Mo₅Si₃(110)", "rev-vdW-DF2": 0.05, "r²SCAN+rVV10": 0.09, "optB88-vdW": 0.08, "RPBE": 0.1}, {"member": "hexagonal MoSi₂(10-11)", "rev-vdW-DF2": -0.02, "r²SCAN+rVV10": -0.02, "optB88-vdW": -0.03, "RPBE": 0.02}, {"member": "tetragonal MoSi₂(110)", "rev-vdW-DF2": 0.18, "r²SCAN+rVV10": 0.24, "optB88-vdW": 0.23, "RPBE": 0.69}, {"member": "tetragonal MoSi₂(112)", "rev-vdW-DF2": -0.11, "r²SCAN+rVV10": -0.06, "optB88-vdW": -0.12, "RPBE": -0.08}, {"member": "β-Mo₂N(001)", "note": "Mo((CH3)3CN)* had the program's warning on its electronic state: density in vacuum.", "rev-vdW-DF2": 0.04, "r²SCAN+rVV10": 0.05, "optB88-vdW": 0.1, "RPBE": 0.31}], "agreement": {"margin": 0.05, "all methods but RPBE": {"on_each_member's_sign": {"agree": 5, "disagree": 0, "too_close_to_tell": 4}, "on_each_pair's_order": {"agree": 30, "disagree": 1, "too_close_to_tell": 5}}, "all methods": {"on_each_member's_sign": {"agree": 3, "disagree": 1, "too_close_to_tell": 5}, "on_each_pair's_order": {"agree": 22, "disagree": 6, "too_close_to_tell": 8}}, "r²SCAN+rVV10 against rev-vdW-DF2": {"on_each_member's_sign": {"agree": 6, "disagree": 0, "too_close_to_tell": 3}, "on_each_pair's_order": {"agree": 33, "disagree": 0, "too_close_to_tell": 3}, "mean_difference": -0.00667, "mean_absolute_difference_as_percent_of_the_mean_size": 23.7, "mean_absolute_difference_in_changes_between_members_as_percent_of_their_mean_size": 21.4}, "optB88-vdW against rev-vdW-DF2": {"on_each_member's_sign": {"agree": 5, "disagree": 0, "too_close_to_tell": 4}, "on_each_pair's_order": {"agree": 31, "disagree": 0, "too_close_to_tell": 5}, "mean_difference": 0.06, "mean_absolute_difference_as_percent_of_the_mean_size": 34.3, "mean_absolute_difference_in_changes_between_members_as_percent_of_their_mean_size": 19.5}, "RPBE against rev-vdW-DF2": {"on_each_member's_sign": {"agree": 3, "disagree": 1, "too_close_to_tell": 5}, "on_each_pair's_order": {"agree": 23, "disagree": 5, "too_close_to_tell": 8}, "mean_difference": 0.243, "mean_absolute_difference_as_percent_of_the_mean_size": 129.6, "mean_absolute_difference_in_changes_between_members_as_percent_of_their_mean_size": 77.9}}}, {"quantity": "the barrier, as the rise from the reactants to the highest of them, the top and the products, in eV", "methods_and_checks": ["Plane-wave PAW DFT. rev-vdW-DF2 made the structures and vibrations, from starts that learned potentials proposed, and r²SCAN+rVV10, optB88-vdW and RPBE are single points on those structures. optB88-vdW is close kin to rev-vdW-DF2, so their agreement shows little, and RPBE has no dispersion, so it binds large fragments too weakly. A star marks what is adsorbed. Each fragment is alone in its cell on a clean face, where a film that grows is crowded and rough. Energies are electronic, with no zero-point energy unless they say so. Against 15 barriers of small molecules on Ru, Rh, Ir and NiAl, derived from measurements (three are those of functionals that match molecular beams, one of them RPBE), the mean absolute error was 0.41 eV (46% of the mean size) in rev-vdW-DF2, 0.50 (55%) in r²SCAN+rVV10, 0.35 (39%) in optB88-vdW and 0.16 (18%) in RPBE. On average rev-vdW-DF2 put the 7 from the gas 0.56 eV (77%) too low, the 5 splittings on the surface 0.29 eV (31%) too low and the 3 recombinations 0.28 eV (22%) too high. In rev-vdW-DF2, 29 differences between them of over 0.2 eV (0.87 on average) were 58% off, and 86% had the right sign. So rev-vdW-DF2 missed our pass mark (0.2 eV and 25%, with differences under 50% off and 85% right in sign). RPBE met it. Trends between faces are barely tested. No measured case had a halogen, a precursor or a large ligand, or was on Mo or a silicide. In all 26 whole reactions that were checked against tabulated enthalpies (of metal halides, carbonyls and RuO₄), all four methods put the way from the gaseous precursor to the film too far uphill, by a mean 1.6 to 1.9 eV a molecule (47% to 57% of the mean size). Their spread doesn't show this error, and how it's shared among the steps is unknown."], "members": [{"member": "Mo(110)", "note": "Mo((CH3)3CN)* has a ligand that touches its Mo only by another atom than the usual N, which is 3.47 Å away. Mo((CH3)3CN)* is 0.47 eV higher in rev-vdW-DF2 in the lowest pose found with no bond past the usual limit. ", "rev-vdW-DF2": 0.76, "r²SCAN+rVV10": 0.82, "optB88-vdW": 0.83, "RPBE": 0.82}, {"member": "Mo(111)", "rev-vdW-DF2": 0.8, "r²SCAN+rVV10": 0.87, "optB88-vdW": 0.88, "RPBE": 0.91}, {"member": "Mo(321)", "rev-vdW-DF2": 0.73, "r²SCAN+rVV10": 0.78, "optB88-vdW": 0.83, "RPBE": 0.87}, {"member": "Mo₃Si(110)", "rev-vdW-DF2": 0.83, "r²SCAN+rVV10": 0.92, "optB88-vdW": 0.88, "RPBE": 0.85}, {"member": "Mo₅Si₃(110)", "rev-vdW-DF2": 2.04, "r²SCAN+rVV10": 2.19, "optB88-vdW": 2.14, "RPBE": 1.97}, {"member": "hexagonal MoSi₂(10-11)", "rev-vdW-DF2": 1.66, "r²SCAN+rVV10": 1.75, "optB88-vdW": 1.76, "RPBE": 2.01}, {"member": "tetragonal MoSi₂(110)", "rev-vdW-DF2": 1.25, "r²SCAN+rVV10": 1.42, "optB88-vdW": 1.31, "RPBE": 1.32}, {"member": "tetragonal MoSi₂(112)", "rev-vdW-DF2": 1.04, "r²SCAN+rVV10": 1.13, "optB88-vdW": 1.11, "RPBE": 1.16}, {"member": "β-Mo₂N(001)", "note": "Mo((CH3)3CN)* had the program's warning on its electronic state: density in vacuum.", "rev-vdW-DF2": 0.85, "r²SCAN+rVV10": 0.92, "optB88-vdW": 0.91, "RPBE": 1.07}], "agreement": {"margin": 0.05, "all methods but RPBE": {"on_each_member's_sign": {"agree": 9, "disagree": 0}, "on_each_pair's_order": {"agree": 28, "disagree": 0, "too_close_to_tell": 8}}, "all methods": {"on_each_member's_sign": {"agree": 9, "disagree": 0}, "on_each_pair's_order": {"agree": 27, "disagree": 0, "too_close_to_tell": 9}}, "r²SCAN+rVV10 against rev-vdW-DF2": {"on_each_member's_sign": {"agree": 9, "disagree": 0}, "on_each_pair's_order": {"agree": 31, "disagree": 0, "too_close_to_tell": 5}, "mean_difference": 0.0933, "mean_absolute_difference_as_percent_of_the_mean_size": 8.4, "mean_absolute_difference_in_changes_between_members_as_percent_of_their_mean_size": 9.0}, "optB88-vdW against rev-vdW-DF2": {"on_each_member's_sign": {"agree": 9, "disagree": 0}, "on_each_pair's_order": {"agree": 28, "disagree": 0, "too_close_to_tell": 8}, "mean_difference": 0.0767, "mean_absolute_difference_as_percent_of_the_mean_size": 6.9, "mean_absolute_difference_in_changes_between_members_as_percent_of_their_mean_size": 4.5}, "RPBE against rev-vdW-DF2": {"on_each_member's_sign": {"agree": 9, "disagree": 0}, "on_each_pair's_order": {"agree": 27, "disagree": 0, "too_close_to_tell": 9}, "mean_difference": 0.113, "mean_absolute_difference_as_percent_of_the_mean_size": 11.6, "mean_absolute_difference_in_changes_between_members_as_percent_of_their_mean_size": 27.5}}}]}